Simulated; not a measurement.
{"formula": "RaLaZnAmO5", "space_group": "Fmmm", "property": "magnetic ground state among collinear orders", "method": {"name": "r²SCAN", "program": "dft", "known_error": "On compounds of Ce, Yb and the actinides in our tests, it told rightly whether a magnet has a net moment or is an antiferromagnet in 29 of 41, and gave moments to 30 of 43 that have no magnetic order."}, "notes": ["The moments are spins alone, and a site's is that within a sphere whose radius is about 0.4 of its atom's shortest bond.", "The values with spin–orbit coupling rest on a further run, with no atom moved and the spins started along c. All the others leave it out.", "Nearly all the compounds of Am and Ra from which the hull is built are copies of like elements' compounds, so a missing competing phase is likelier than usual.", "A partly filled 5f shell has several states in r²SCAN, and a calculation can end in one that is up to 0.1 eV per atom above the lowest, with another gap and another ranking of the magnetic orders. In our tests against measurement, r²SCAN bound trivalent americium too weakly, by about 0.8 eV for each Am atom, and tetravalent by 0.4. So it can make americium divalent where it really isn't.", "The moments on americium are the spins alone, without the orbital moment. In trivalent americium, the usual kind, the orbital moment cancels the spin, so americium may really have no moment.", "r²SCAN puts the filled 5f levels of americium too high and the empty ones too low, so the real gap may be much wider than r²SCAN's, as it was by 1.5 to 2 eV in our tests of three dioxides.", "The ground state's two gaps alone don't show whether spin–orbit coupling has inverted the bands.", "With spin–orbit coupling a gap in r²SCAN is usually too narrow, unless the bands are inverted, so it needn't be nearer the real one than the gap without."], "caution": "Some of these results are doubtful; see the notes after them.", "structure": {"cell": {"a": 9.662, "b": 9.762, "c": 11.677}, "sites": [["Ra", "8f", 0.25, 0.25, 0.25], ["La", "8h", 0, 0.1766, 0], ["Zn", "8i", 0, 0, 0.2492], ["Am", "8g", 0.3241, 0, 0], ["O", "8e", 0.25, 0.25, 0], ["O", "16m", 0, 0.141, 0.3679], ["O", "16n", 0.1457, 0, 0.1304]], "relaxed_in": "r²SCAN", "starting_structure": "a guess, made by putting other elements into another crystal's structure, with its cell estimated from like compounds, by learned potentials and a fit to DFT's volumes"}, "values": {"magnetic_order": "ferromagnetic", "kind_of_order_is_decided_in_this_method": false, "net_moment_μB_per_formula_unit": 6.0, "magnetisation_T": 0.51, "site_moments_μB": {"Am": 5.38}, "with_spin_orbit": {"sizes_of_spin_moments_μB": {"Am": 5.19}, "net_spin_moment_μB_per_formula_unit": 5.83}, "without_it_on_the_same_k_points": {"sizes_of_spin_moments_μB": {"Am": 5.38}, "net_spin_moment_μB_per_formula_unit": 6.0}, "list_of_orders_from_another_structure_or_filling": [{"order": "spins opposed in all of the Am–Am pairs at 3.43 Å, half at 5.05 Å and half at 6.03 Å", "energy_meV_per_magnetic_atom": -37}, {"order": "spins opposed in none of the Am–Am pairs at 3.43 Å, half at 5.05 Å and half at 6.03 Å", "energy_meV_per_magnetic_atom": -36}, {"order": "spins opposed in all of the Am–Am pairs at 3.43 Å, all at 5.05 Å and none at 6.03 Å", "energy_meV_per_magnetic_atom": -6.6}, {"order": "spins opposed in all of the Am–Am pairs at 3.43 Å, all at 5.05 Å and all at 6.03 Å", "energy_meV_per_magnetic_atom": -6.4}, {"order": "parallel spins", "energy_meV_per_magnetic_atom": 0}]}, "ground_state": {"method": "r²SCAN", "program": "dft", "energy_above_hull_meV_per_atom": 29}, "notes_on_the_results": {"notes": ["By their coarse meshes of k-points, the list's energies can be several meV off.", "The magnetic order is undecided, since the lowest states are too close to rank with confidence. One of them has opposed spins and no net moment, and the values are for another. The pairs that O bridges at over 140° are Am–O–Am at 5.09 Å (180°).", "No state is clearly lower than this one, of those found from ten collinear starts. The list's distances and energies, per Am, are from rougher runs with fewer k-points, on the structure to which parallel spins first relaxed. With the two compared states relaxed and with the full k-points, the best other state lies 0.1 meV per Am lower. That is so slight that parallel spins are shown by convention. The gap depends on the order: in r²SCAN and on the same k-points, another state, with opposed spins and no net moment, has a gap that is 0.11 eV wider. The list leaves out further states, from −4.4 up.", "Parallel spins gain 46 meV per Am by a distortion that changes the crystal's symmetry, to which an opposed order led, and the comparison allows for that. Much of that gain may come from another filling of the f orbitals, and not from the atoms' moves.", "A distortion to a lower symmetry shifts atoms by up to 0.04 Å, which is averaged out in the structure that is given. Before that averaging, Am has 8 O at 2.30 to 2.71 Å.", "The list is from before parallel spins gained 46 meV per Am, so its differences hold much of that gain, and aren't couplings of the spins."]}}